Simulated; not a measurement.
{"formula": "Mg5Zn2", "space_group": "C2/c", "property": "Bader charges", "method": {"name": "r²SCAN, with Bader's analysis of the density", "program": "our DFT code", "known_error": "In our tests on over 100 crystals, our DFT code's and VASP's mean charges of an element differed by 0.01 e in the median, and by about 0.3 e at most, in perchlorates, where our DFT code's match a calculation with all the electrons."}, "notes": ["Sites are numbered by element in the order of the structure's list, and are given only where an element's atoms differ by 0.05 e or more.", "A Bader charge is not an oxidation state: in a salt it's usually smaller, and in an alloy it also counts how the atoms share the space.", "Our own script averages the atoms' charges, and gives any maximum of the density on a bond between two like atoms of a non-metal or metalloid to those atoms.", "Electrons between the atoms, as in an electride, count as an atom's unless the density has a maximum there."], "values": {"mean_charges_e": {"Mg": 1.32, "Zn": -3.3}, "charges_of_unlike_sites_e": {"Mg1": 1.39, "Mg2": 1.36, "Mg3": 1.24}, "mean_basin_volumes_Å3": {"Mg": 9.5, "Zn": 47.2}}, "structure": {"cell": {"a": 14.239, "b": 5.245, "c": 7.697, "beta": 99.54}, "sites": [["Mg", "4e", 0, 0.1688, 0.25], ["Mg", "8f", 0.0988, 0.339, 0.9308], ["Mg", "8f", 0.2158, 0.1321, 0.3182], ["Zn", "8f", 0.1017, 0.1812, 0.5838]], "relaxed_in": "r²SCAN", "starting_structure": "a calculated one from the Alexandria database"}, "ground_state": {"method": "r²SCAN", "program": "our DFT code", "energy_above_hull_meV_per_atom": 37, "magnetic_order": "none"}, "run_times": {"this_property": ["Our DFT code, r²SCAN single point with Bader charges (14 atoms, 360 k-points): 21 s on 16 vCPUs (AMD EPYC)."]}}